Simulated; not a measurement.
{"formula": "ScRh3Zn2", "space_group": "P-3m1", "property": "orbital make-up of the electronic states", "method": {"name": "r²SCAN, with Löwdin's projections of the states", "program": "our DFT code", "known_error": "In our tests on 61 crystals, our DFT code and VASP agreed within 0.05 eV on a centre and 1 point on a share nine times in ten, but another choice of orbitals often changes a share by 10 to 60% of itself, and typically moves a centre by 0.1 eV, or by 0.3 for an early metal's d and 0.7 for a metal's p."}, "notes": ["Our DFT code projects the states on free atoms' orbitals, made orthogonal by Löwdin's method, and our own script averages over energy, so counts and shares are approximate.", "A shell's centre is the mean energy of the middle 80% of its filled states, over all its element's atoms, and its marks are the means around their 10% and 90% points. Its count includes its share of the bonds, so a formally empty shell has one too.", "In our tests against measurement (in arXiv:1505.05245 and arXiv:2007.11150), r²SCAN put the d states of Zn and Cd 1.6 to 3.2 eV too high.", "Energies are from the Fermi level, and states are counted down to −12 eV, or −17 for Sc 3d and Zn 3d. A shell may have gaps between its marks, so its centre is a mean and needn't be a level. Weight in a distant band can pull a mark far out, and the centre too.", "Densities of states are of both spins, and are converged to about 5%, except beside narrow peaks and in dips. Those at the Fermi level are averaged over about 0.1 eV, so beside a steep edge they take in its tail.", "The rest of the states lies in shells that aren't named, such as most elements' outer s, or in no orbital, as between the atoms. Most metals' empty p shells aren't projected on, so their neighbours' counts and shares take in part of that weight.", "The d shell of Sc is wide enough to take in part of the neighbours' states, so its weight in the filled states and at the Fermi level can be too high."], "structure": {"cell": {"a": 4.335, "c": 5.247}, "sites": [["Sc", "1a", 0, 0, 0], ["Rh", "1b", 0, 0, 0.5], ["Rh", "2d", "1/3", "2/3", 0.1822], ["Zn", "2d", "1/3", "2/3", 0.6729]], "relaxed_in": "r²SCAN", "starting_structure": "a calculated one from the Alexandria database"}, "values": {"filled_shells": {"Sc 3d": {"electrons_per_atom": 1.9, "centre_eV": -2.62, "lower_mark_eV": -5.2, "upper_mark_eV": -1.0}, "Rh 4d": {"electrons_per_atom": 8.6, "centre_eV": -2.18, "lower_mark_eV": -4.2, "upper_mark_eV": -0.8}, "Zn 3d": {"electrons_per_atom": 10.0, "centre_eV": -6.82, "lower_mark_eV": -7.0, "upper_mark_eV": -6.1}}, "states_at_the_fermi_level_per_eV_per_atom": 0.45, "mean_states_per_eV_per_atom_in_ranges_from_the_fermi_level": {"−1.5 to 0 eV": 1.06, "−0.3 to 0 eV": 0.48, "0 to 0.3 eV": 0.43, "0 to 1.5 eV": 0.27}, "shares_at_the_fermi_level_percent": {"Rh 4d": 64, "Sc 3d": 7, "Zn 3d": 1, "the rest": 28}, "states_at_the_fermi_level_per_eV_per_atom_of_its_element": {"Sc 3d": 0.2, "Rh 4d": 0.58, "Zn 3d": 0.017}}, "ground_state": {"method": "r²SCAN", "program": "our DFT code", "energy_above_hull_meV_per_atom": 0, "magnetic_order": "none"}, "notes_on_the_results": {"notes": ["Within 1.5 eV of the Fermi level the density of states, per eV and atom and averaged over about 0.1 eV, is highest (1.68) at −1.45 eV. Within 1.5 eV of the Fermi level it is lowest (0.14) at +0.85 eV."]}, "run_times": {"this_property": ["Our DFT code, r²SCAN single point with density of states (6 atoms, 700 k-points, 4,212-point k-mesh for the density of states): 12 s on 16 vCPUs (AMD EPYC)."]}}